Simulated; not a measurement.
{"series": "on hydroxylated bixbyite Y₂O₃(111), with 3.1 bridging OH per nm²: first YL₃ binds at O–H and loses L as HL; and in this step H₂O replaces the grafted group's L with OH, releasing HL", "what_changes": "the ligand L", "about": "These values are gathered from the members' own records, and the series may have further members that aren't given here. A pair of members is compared in the methods that have both. The methods disagree on it if two put it in opposite orders, each by more than any stated margin, and it's otherwise too close to tell if one is within that margin. Signs are counted likewise. A percentage is null where the mean size is within the margin. Agreement between methods doesn't show that they're right.", "quantities": [{"quantity": "the barrier from the lowest earlier minimum on the surface to the saddle, in eV", "methods_and_checks": ["Plane-wave PAW DFT on slabs in the DFT code, with no zero-point terms. A learned potential proposed the structures, r²SCAN+rVV10 converged them, and any other method is a single point on those. This sort of step missed our check against measurements. Against 4 measured apparent activation energies, of silanes with silica's OH and of water with Al–CH₃, with zero-point terms added, r²SCAN+rVV10 was off by 0.27 eV on average (31% of their mean size), and too low in 2. On the same structures the error was 0.26 eV (30%) in HSE06-D3(BJ), 0.28 eV (33%) in rev-vdW-DF2, 0.48 eV (56%) in RPBE. Of 5 differences over 0.3 eV between those cases, r²SCAN+rVV10 had the right sign in 3, and was off by 0.45 eV (55%) on average. One reference was measured in supercritical CO₂, and one is our slope through two measured rates. No barrier of a metal precursor, or on a nitride, was checked. As a rough test of energies, one molecule's ligand exchanges in r²SCAN+rVV10 released this share of a whole cycle's measured heat, which includes the film's condensation: 72% for Al₂O₃. RPBE has no dispersion term, so can put a state that dispersion binds, as it does a large adsorbed molecule, far too high. The methods' agreement is therefore also counted without it."], "members": [{"member": "Cp", "note": "Its own record lists a doubt. It counts from the gas bound at another site.", "r²SCAN+rVV10": 1.19, "HSE06-D3(BJ)": 1.22, "rev-vdW-DF2": 1.06, "RPBE": 0.87, "ωB97M-V": 1.37}, {"member": "MeCp", "note": "Its own record lists a doubt. It counts from the gas bound at another site. Its largest rise ends at a product far above its lowest.", "r²SCAN+rVV10": 1.06, "HSE06-D3(BJ)": 1.1, "rev-vdW-DF2": 0.95, "RPBE": 0.85, "ωB97M-V": 1.24}], "agreement": {"margin": 0.03, "all methods but RPBE": {"on_each_member's_sign": {"agree": 2, "disagree": 0}, "on_each_pair's_order": {"agree": 1, "disagree": 0}}, "all methods": {"on_each_member's_sign": {"agree": 2, "disagree": 0}, "on_each_pair's_order": {"agree": 0, "disagree": 0, "too_close_to_tell": 1}}, "HSE06-D3(BJ) against r²SCAN+rVV10": {"on_each_member's_sign": {"agree": 2, "disagree": 0}, "on_each_pair's_order": {"agree": 1, "disagree": 0}, "mean_difference": 0.035, "mean_absolute_difference_as_percent_of_the_mean_size": 3.1, "mean_absolute_difference_in_changes_between_members_as_percent_of_their_mean_size": 7.7}, "rev-vdW-DF2 against r²SCAN+rVV10": {"on_each_member's_sign": {"agree": 2, "disagree": 0}, "on_each_pair's_order": {"agree": 1, "disagree": 0}, "mean_difference": -0.12, "mean_absolute_difference_as_percent_of_the_mean_size": 10.7, "mean_absolute_difference_in_changes_between_members_as_percent_of_their_mean_size": 15.4}, "ωB97M-V against r²SCAN+rVV10": {"on_each_member's_sign": {"agree": 2, "disagree": 0}, "on_each_pair's_order": {"agree": 1, "disagree": 0}, "mean_difference": 0.18, "mean_absolute_difference_as_percent_of_the_mean_size": 16.0, "mean_absolute_difference_in_changes_between_members_as_percent_of_their_mean_size": 0.0}, "RPBE against r²SCAN+rVV10": {"on_each_member's_sign": {"agree": 2, "disagree": 0}, "on_each_pair's_order": {"agree": 0, "disagree": 0, "too_close_to_tell": 1}, "mean_difference": -0.265, "mean_absolute_difference_as_percent_of_the_mean_size": 23.6, "mean_absolute_difference_in_changes_between_members_as_percent_of_their_mean_size": 84.6}}}, {"quantity": "the largest rise on the whole way from the reactants to the products, any desorption included, in eV", "methods_and_checks": ["Plane-wave PAW DFT on slabs in the DFT code, with no zero-point terms. A learned potential proposed the structures, r²SCAN+rVV10 converged them, and any other method is a single point on those. This sort of step missed our check against measurements. Against 4 measured apparent activation energies, of silanes with silica's OH and of water with Al–CH₃, with zero-point terms added, r²SCAN+rVV10 was off by 0.27 eV on average (31% of their mean size), and too low in 2. On the same structures the error was 0.26 eV (30%) in HSE06-D3(BJ), 0.28 eV (33%) in rev-vdW-DF2, 0.48 eV (56%) in RPBE. Of 5 differences over 0.3 eV between those cases, r²SCAN+rVV10 had the right sign in 3, and was off by 0.45 eV (55%) on average. One reference was measured in supercritical CO₂, and one is our slope through two measured rates. No barrier of a metal precursor, or on a nitride, was checked. As a rough test of energies, one molecule's ligand exchanges in r²SCAN+rVV10 released this share of a whole cycle's measured heat, which includes the film's condensation: 72% for Al₂O₃. RPBE has no dispersion term, so can put a state that dispersion binds, as it does a large adsorbed molecule, far too high. The methods' agreement is therefore also counted without it."], "members": [{"member": "Cp", "note": "Its own record lists a doubt. It counts from the gas bound at another site.", "r²SCAN+rVV10": 1.32, "HSE06-D3(BJ)": 1.28, "rev-vdW-DF2": 1.06, "RPBE": 0.87, "ωB97M-V": 1.37}, {"member": "MeCp", "note": "Its own record lists a doubt. It counts from the gas bound at another site. Its largest rise ends at a product far above its lowest.", "r²SCAN+rVV10": 1.43, "HSE06-D3(BJ)": 1.46, "rev-vdW-DF2": 1.17, "RPBE": 0.85, "ωB97M-V": 1.48}], "agreement": {"margin": 0.03, "all methods but RPBE": {"on_each_member's_sign": {"agree": 2, "disagree": 0}, "on_each_pair's_order": {"agree": 1, "disagree": 0}}, "all methods": {"on_each_member's_sign": {"agree": 2, "disagree": 0}, "on_each_pair's_order": {"agree": 0, "disagree": 0, "too_close_to_tell": 1}}, "HSE06-D3(BJ) against r²SCAN+rVV10": {"on_each_member's_sign": {"agree": 2, "disagree": 0}, "on_each_pair's_order": {"agree": 1, "disagree": 0}, "mean_difference": -0.005, "mean_absolute_difference_as_percent_of_the_mean_size": 2.5, "mean_absolute_difference_in_changes_between_members_as_percent_of_their_mean_size": 63.6}, "rev-vdW-DF2 against r²SCAN+rVV10": {"on_each_member's_sign": {"agree": 2, "disagree": 0}, "on_each_pair's_order": {"agree": 1, "disagree": 0}, "mean_difference": -0.26, "mean_absolute_difference_as_percent_of_the_mean_size": 18.9, "mean_absolute_difference_in_changes_between_members_as_percent_of_their_mean_size": 0.0}, "ωB97M-V against r²SCAN+rVV10": {"on_each_member's_sign": {"agree": 2, "disagree": 0}, "on_each_pair's_order": {"agree": 1, "disagree": 0}, "mean_difference": 0.05, "mean_absolute_difference_as_percent_of_the_mean_size": 3.6, "mean_absolute_difference_in_changes_between_members_as_percent_of_their_mean_size": 0.0}, "RPBE against r²SCAN+rVV10": {"on_each_member's_sign": {"agree": 2, "disagree": 0}, "on_each_pair's_order": {"agree": 0, "disagree": 0, "too_close_to_tell": 1}, "mean_difference": -0.515, "mean_absolute_difference_as_percent_of_the_mean_size": 37.5, "mean_absolute_difference_in_changes_between_members_as_percent_of_their_mean_size": 118.2}}}, {"quantity": "the saddle's energy from the gas, in eV", "methods_and_checks": ["Plane-wave PAW DFT on slabs in the DFT code, with no zero-point terms. A learned potential proposed the structures, r²SCAN+rVV10 converged them, and any other method is a single point on those. This sort of step missed our check against measurements. Against 4 measured apparent activation energies, of silanes with silica's OH and of water with Al–CH₃, with zero-point terms added, r²SCAN+rVV10 was off by 0.27 eV on average (31% of their mean size), and too low in 2. On the same structures the error was 0.26 eV (30%) in HSE06-D3(BJ), 0.28 eV (33%) in rev-vdW-DF2, 0.48 eV (56%) in RPBE. Of 5 differences over 0.3 eV between those cases, r²SCAN+rVV10 had the right sign in 3, and was off by 0.45 eV (55%) on average. One reference was measured in supercritical CO₂, and one is our slope through two measured rates. No barrier of a metal precursor, or on a nitride, was checked. As a rough test of energies, one molecule's ligand exchanges in r²SCAN+rVV10 released this share of a whole cycle's measured heat, which includes the film's condensation: 72% for Al₂O₃. RPBE has no dispersion term, so can put a state that dispersion binds, as it does a large adsorbed molecule, far too high. The methods' agreement is therefore also counted without it."], "members": [{"member": "Cp", "note": "Its own record lists a doubt.", "r²SCAN+rVV10": 0.06, "HSE06-D3(BJ)": 0.16, "rev-vdW-DF2": 0.04, "RPBE": 0.33, "ωB97M-V": 0.32}, {"member": "MeCp", "note": "Its own record lists a doubt. Its largest rise ends at a product far above its lowest.", "r²SCAN+rVV10": -0.02, "HSE06-D3(BJ)": 0.08, "rev-vdW-DF2": -0.01, "RPBE": 0.36, "ωB97M-V": 0.22}], "agreement": {"margin": 0.03, "all methods but RPBE": {"on_each_member's_sign": {"agree": 1, "disagree": 0, "too_close_to_tell": 1}, "on_each_pair's_order": {"agree": 1, "disagree": 0}}, "all methods": {"on_each_member's_sign": {"agree": 1, "disagree": 0, "too_close_to_tell": 1}, "on_each_pair's_order": {"agree": 0, "disagree": 0, "too_close_to_tell": 1}}, "HSE06-D3(BJ) against r²SCAN+rVV10": {"on_each_member's_sign": {"agree": 1, "disagree": 0, "too_close_to_tell": 1}, "on_each_pair's_order": {"agree": 1, "disagree": 0}, "mean_difference": 0.1, "mean_absolute_difference_as_percent_of_the_mean_size": 250.0, "mean_absolute_difference_in_changes_between_members_as_percent_of_their_mean_size": 0.0}, "rev-vdW-DF2 against r²SCAN+rVV10": {"on_each_member's_sign": {"agree": 1, "disagree": 0, "too_close_to_tell": 1}, "on_each_pair's_order": {"agree": 1, "disagree": 0}, "mean_difference": -0.005, "mean_absolute_difference_as_percent_of_the_mean_size": 37.5, "mean_absolute_difference_in_changes_between_members_as_percent_of_their_mean_size": 37.5}, "ωB97M-V against r²SCAN+rVV10": {"on_each_member's_sign": {"agree": 1, "disagree": 0, "too_close_to_tell": 1}, "on_each_pair's_order": {"agree": 1, "disagree": 0}, "mean_difference": 0.25, "mean_absolute_difference_as_percent_of_the_mean_size": 625.0, "mean_absolute_difference_in_changes_between_members_as_percent_of_their_mean_size": 25.0}, "RPBE against r²SCAN+rVV10": {"on_each_member's_sign": {"agree": 1, "disagree": 0, "too_close_to_tell": 1}, "on_each_pair's_order": {"agree": 0, "disagree": 0, "too_close_to_tell": 1}, "mean_difference": 0.325, "mean_absolute_difference_as_percent_of_the_mean_size": 812.5, "mean_absolute_difference_in_changes_between_members_as_percent_of_their_mean_size": 137.5}}}, {"quantity": "the adsorption energy, in eV", "methods_and_checks": ["Plane-wave PAW DFT on slabs in the DFT code, with no zero-point terms. A learned potential proposed the structures, r²SCAN+rVV10 converged them, and any other method is a single point on those. This sort of step missed our check against measurements. Against 4 measured apparent activation energies, of silanes with silica's OH and of water with Al–CH₃, with zero-point terms added, r²SCAN+rVV10 was off by 0.27 eV on average (31% of their mean size), and too low in 2. On the same structures the error was 0.26 eV (30%) in HSE06-D3(BJ), 0.28 eV (33%) in rev-vdW-DF2, 0.48 eV (56%) in RPBE. Of 5 differences over 0.3 eV between those cases, r²SCAN+rVV10 had the right sign in 3, and was off by 0.45 eV (55%) on average. One reference was measured in supercritical CO₂, and one is our slope through two measured rates. No barrier of a metal precursor, or on a nitride, was checked. As a rough test of energies, one molecule's ligand exchanges in r²SCAN+rVV10 released this share of a whole cycle's measured heat, which includes the film's condensation: 72% for Al₂O₃. RPBE has no dispersion term, so can put a state that dispersion binds, as it does a large adsorbed molecule, far too high. The methods' agreement is therefore also counted without it."], "members": [{"member": "Cp", "note": "Its own record lists a doubt.", "r²SCAN+rVV10": -1.13, "HSE06-D3(BJ)": -1.06, "rev-vdW-DF2": -1.02, "RPBE": -0.54, "ωB97M-V": -1.05}, {"member": "MeCp", "note": "Its own record lists a doubt. Its largest rise ends at a product far above its lowest.", "r²SCAN+rVV10": -1.08, "HSE06-D3(BJ)": -1.02, "rev-vdW-DF2": -0.96, "RPBE": -0.49, "ωB97M-V": -1.03}], "agreement": {"margin": 0.03, "all methods but RPBE": {"on_each_member's_sign": {"agree": 2, "disagree": 0}, "on_each_pair's_order": {"agree": 0, "disagree": 0, "too_close_to_tell": 1}}, "all methods": {"on_each_member's_sign": {"agree": 2, "disagree": 0}, "on_each_pair's_order": {"agree": 0, "disagree": 0, "too_close_to_tell": 1}}, "HSE06-D3(BJ) against r²SCAN+rVV10": {"on_each_member's_sign": {"agree": 2, "disagree": 0}, "on_each_pair's_order": {"agree": 1, "disagree": 0}, "mean_difference": 0.065, "mean_absolute_difference_as_percent_of_the_mean_size": 5.9, "mean_absolute_difference_in_changes_between_members_as_percent_of_their_mean_size": 20.0}, "rev-vdW-DF2 against r²SCAN+rVV10": {"on_each_member's_sign": {"agree": 2, "disagree": 0}, "on_each_pair's_order": {"agree": 1, "disagree": 0}, "mean_difference": 0.115, "mean_absolute_difference_as_percent_of_the_mean_size": 10.4, "mean_absolute_difference_in_changes_between_members_as_percent_of_their_mean_size": 20.0}, "ωB97M-V against r²SCAN+rVV10": {"on_each_member's_sign": {"agree": 2, "disagree": 0}, "on_each_pair's_order": {"agree": 0, "disagree": 0, "too_close_to_tell": 1}, "mean_difference": 0.065, "mean_absolute_difference_as_percent_of_the_mean_size": 5.9, "mean_absolute_difference_in_changes_between_members_as_percent_of_their_mean_size": 60.0}, "RPBE against r²SCAN+rVV10": {"on_each_member's_sign": {"agree": 2, "disagree": 0}, "on_each_pair's_order": {"agree": 1, "disagree": 0}, "mean_difference": 0.59, "mean_absolute_difference_as_percent_of_the_mean_size": 53.4, "mean_absolute_difference_in_changes_between_members_as_percent_of_their_mean_size": 0.0}}}, {"quantity": "the reaction energy, in eV", "methods_and_checks": ["Plane-wave PAW DFT on slabs in the DFT code, with no zero-point terms. A learned potential proposed the structures, r²SCAN+rVV10 converged them, and any other method is a single point on those. This sort of step missed our check against measurements. Against 4 measured apparent activation energies, of silanes with silica's OH and of water with Al–CH₃, with zero-point terms added, r²SCAN+rVV10 was off by 0.27 eV on average (31% of their mean size), and too low in 2. On the same structures the error was 0.26 eV (30%) in HSE06-D3(BJ), 0.28 eV (33%) in rev-vdW-DF2, 0.48 eV (56%) in RPBE. Of 5 differences over 0.3 eV between those cases, r²SCAN+rVV10 had the right sign in 3, and was off by 0.45 eV (55%) on average. One reference was measured in supercritical CO₂, and one is our slope through two measured rates. No barrier of a metal precursor, or on a nitride, was checked. As a rough test of energies, one molecule's ligand exchanges in r²SCAN+rVV10 released this share of a whole cycle's measured heat, which includes the film's condensation: 72% for Al₂O₃. RPBE has no dispersion term, so can put a state that dispersion binds, as it does a large adsorbed molecule, far too high. The methods' agreement is therefore also counted without it."], "members": [{"member": "Cp", "note": "Its own record lists a doubt.", "r²SCAN+rVV10": -0.22, "HSE06-D3(BJ)": -0.09, "rev-vdW-DF2": -0.31, "RPBE": -0.75, "ωB97M-V": -0.22}, {"member": "MeCp", "note": "Its own record lists a doubt. Its largest rise ends at a product far above its lowest.", "r²SCAN+rVV10": -0.51, "HSE06-D3(BJ)": -0.33, "rev-vdW-DF2": -0.55, "RPBE": -1.02, "ωB97M-V": -0.52}], "agreement": {"margin": 0.03, "all methods but RPBE": {"on_each_member's_sign": {"agree": 2, "disagree": 0}, "on_each_pair's_order": {"agree": 1, "disagree": 0}}, "all methods": {"on_each_member's_sign": {"agree": 2, "disagree": 0}, "on_each_pair's_order": {"agree": 1, "disagree": 0}}, "HSE06-D3(BJ) against r²SCAN+rVV10": {"on_each_member's_sign": {"agree": 2, "disagree": 0}, "on_each_pair's_order": {"agree": 1, "disagree": 0}, "mean_difference": 0.155, "mean_absolute_difference_as_percent_of_the_mean_size": 42.5, "mean_absolute_difference_in_changes_between_members_as_percent_of_their_mean_size": 17.2}, "rev-vdW-DF2 against r²SCAN+rVV10": {"on_each_member's_sign": {"agree": 2, "disagree": 0}, "on_each_pair's_order": {"agree": 1, "disagree": 0}, "mean_difference": -0.065, "mean_absolute_difference_as_percent_of_the_mean_size": 17.8, "mean_absolute_difference_in_changes_between_members_as_percent_of_their_mean_size": 17.2}, "ωB97M-V against r²SCAN+rVV10": {"on_each_member's_sign": {"agree": 2, "disagree": 0}, "on_each_pair's_order": {"agree": 1, "disagree": 0}, "mean_difference": -0.005, "mean_absolute_difference_as_percent_of_the_mean_size": 1.4, "mean_absolute_difference_in_changes_between_members_as_percent_of_their_mean_size": 3.4}, "RPBE against r²SCAN+rVV10": {"on_each_member's_sign": {"agree": 2, "disagree": 0}, "on_each_pair's_order": {"agree": 1, "disagree": 0}, "mean_difference": -0.52, "mean_absolute_difference_as_percent_of_the_mean_size": 142.5, "mean_absolute_difference_in_changes_between_members_as_percent_of_their_mean_size": 6.9}}}]}